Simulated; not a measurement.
{"formula": "Ni3(PO4)2", "space_group": "P2_1/c", "property": "surface energy and band edges", "of": {"face": "(0 0 1)", "termination": "Ni, with O at 0.54 Å beneath it as cut"}, "method": {"name": "r²SCAN+U (U = 2.4 eV on Ni) on a slab, with HSE06 for the band edges that are marked so", "program": "dft", "known_error": "Magnets with a gap are untested, and on ten faces of other crystals ionisation energies were on average 0.8 eV too low in r²SCAN and 0.4 eV off in HSE06, and up to 1.7 and 1.1 too low. No slab in those tests had a U."}, "notes": ["The slab was started in the crystal's magnetic order, and no other was tried at the face.", "The band edges are the crystal's own, and leave out the face's states in the gap.", "The moments are sizes, for each element's outermost atoms, however deep those lie. Each is within a sphere whose radius is about 0.4 of its atom's shortest bond, so a change in that bond at the face changes the value by that alone.", "The cut breaks 21.9 Ni–O (2.09 to 2.18 Å) bonds per nm², for the two new faces together.", "With a U, the d or f electrons at a face may have several states, and no other was sought.", "The slab is bare and stoichiometric. A learned potential (PET-OMat) chose its cut and starting positions, from which r²SCAN+U relaxed it, with its middle held. A reconstruction may have been missed.", "The remaining notes are on the crystal's structure and ground state.", "In our tests on oxides of divalent Mn or Ni, the gap in r²SCAN with a U was mostly too narrow, by up to 1.8 eV.", "r²SCAN+U can choose the wrong magnetic order, or give one to a crystal that really has none."], "caution": "The crystal's structure or ground state is in some doubt; see the notes after the results.", "values": {"surface_energy_J_per_m2": 1.14, "ionisation_energy_eV": 6.43, "electron_affinity_eV": 2.51, "ionisation_energy_hse06_eV": 7.09, "electron_affinity_hse06_eV": 1.94, "gap_at_face_eV": 2.52, "filled_surface_states_above_valence_top_eV": 0.11, "empty_surface_states_below_conduction_bottom_eV": 1.28, "tensile_surface_stress_averaged_over_directions_N_per_m": -1.0, "outer_atoms_move_out_from_slab_middle_A": {"Ni": -0.41}, "moment_within_spheres_of_topmost_atoms_μB": {"Ni": 1.59}, "their_moment_within_spheres_in_the_crystal_μB": {"Ni": 1.72}}, "structure": {"cell": {"a": 5.833, "b": 4.705, "c": 10.119, "beta": 91.07}, "sites": [["Ni", "2a", 0, 0, 0], ["Ni", "4e", 0.2575, 0.0133, 0.7261], ["P", "4e", 0.249, 0.578, 0.9052], ["O", "4e", 0.0341, 0.7345, 0.838], ["O", "4e", 0.2325, 0.2452, 0.3986], ["O", "4e", 0.2437, 0.6922, 0.0478], ["O", "4e", 0.4489, 0.7003, 0.8269]], "relaxed_in": "r²SCAN+U (U = 2.4 eV on Ni)", "starting_structure": "a measured one from the Crystallography Open Database", "slab": {"atoms": 78, "thickness_A": 30.4, "surface_cell": {"a": 4.71, "b": 5.83, "gamma": 90.0}}}, "ground_state": {"method": "r²SCAN+U", "program": "dft", "energy_above_hull_meV_per_atom": 0, "magnetic_order": "ferrimagnetic", "kind_of_order_is_decided_in_this_method": false}, "notes_on_the_results": {"notes": ["The remaining notes are on the crystal's structure and ground state.", "The magnetic order is undecided, since the lowest states are too close to rank with confidence.", "The gap depends on the order: in r²SCAN+U and on the same k-points, another state, with opposed spins and no net moment, has a gap that is 0.06 eV wider."]}, "run_times": {"this_property": ["The learned potential PET-OMat, first guess at the structure, which DFT may not use (26 atoms): 10 s on 4 vCPUs (AMD EPYC).", "The learned potential PET-OMat, screening and relaxations of candidate slabs, 4 runs: from 1.8 min (at most 96 atoms, 1 face) to 7.2 min (at most 96 atoms, 12 faces) on 16 vCPUs (AMD EPYC), summing to 18 min.", "r²SCAN+U relaxation in a fixed cell (52 atoms, 8 k-points, spin-polarised, cell with vacuum, 5 steps): 3.1 min on 4 vCPUs (Intel Xeon 6975P-C).", "r²SCAN+U relaxation in a fixed cell (78 atoms, 8 k-points, spin-polarised, cell with vacuum, 5 steps): 7 s on one H100 GPU.", "r²SCAN+U single point, 4 runs (spin-polarised): from 35 s (26 atoms, 50 k-points) to 5.7 min (78 atoms, 10 k-points, cell with vacuum) on 4 vCPUs, summing to 9.4 min.", "r²SCAN+U relaxation in a fixed cell, 4 runs (spin-polarised, cell with vacuum): from 63 s (52 atoms, 12 k-points, 5 steps) to 2.8 min (104 atoms, 8 k-points, 6 steps) on 16 vCPUs (AMD EPYC), summing to 6.6 min.", "r²SCAN+U single point, 8 runs (spin-polarised): from 18 s (26 atoms, 60 k-points) to 2.7 min (78 atoms, 20 k-points, cell with vacuum) on 16 vCPUs (AMD EPYC), summing to 9.4 min.", "r²SCAN+U single point with band energies, 3 runs (spin-polarised, cell with vacuum): from 2.6 min (78 atoms, 10 k-points, bands at 18 k-points) to 4.7 min (104 atoms, 10 k-points, bands at 22 k-points) on 16 vCPUs (AMD EPYC), summing to 12 min.", "r²SCAN+U single point with band energies, 2 runs (26 atoms, bands at 1 k-point, spin-polarised): 33 s (24 k-points) and 46 s (30 k-points) on 4 vCPUs (AMD EPYC).", "HSE06 single point with band energies (26 atoms, 24 k-points, bands at 2 k-points, spin-polarised): 1.8 min on 16 vCPUs (AMD EPYC).", "HSE06 single point, 3 runs (spin-polarised, cell with vacuum): from 2.8 min (52 atoms, 6 k-points) to 7.5 min (78 atoms, 6 k-points) on 16 vCPUs (AMD EPYC), summing to 14 min.", "Together these used 17 vCPU-hours and 7 s of an H100.", "These runs were for 3 cuts of its faces together."]}}